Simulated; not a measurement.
{"formula": "LaInSe2", "space_group": "Amm2", "property": "dielectric response", "method": {"name": "r²SCAN perturbation theory for the field, and r²SCAN+rVV10 finite displacements for the vibrations, at 0 K", "program": "dft", "known_error": "In our tests against measurements, in r²SCAN, electronic permittivities of main-group and closed-shell compounds were typically 4% too high (65 crystals)."}, "notes": ["The indices and the reflectance, at normal incidence, hold well below the gap and above the vibrations, and the polarisability is by Clausius and Mossotti's relation. A single permittivity is a mean over directions, and the single index and the reflectance follow from the mean electronic permittivity. The principal indices are listed lowest first, and the birefringence is their spread.", "Tensors have x along a and y in the plane of a and b, and a Born tensor is that of the atom at its site's listed position, with a row for each direction of the field. An element's sites are numbered in the structure's order.", "The listed frequencies are harmonic, at Γ and transverse, with each degenerate set given once, and a negative one is imaginary. Stability away from Γ wasn't calculated."], "caution": "Some of these results are doubtful; see the notes after them.", "structure": {"cell": {"a": 4.424, "b": 4.167, "c": 11.365}, "sites": [["La", "2a", 0, 0, 0], ["In", "2b", 0.5, 0, 0.2112], ["Se", "2a", 0, 0, 0.7139], ["Se", "2b", 0.5, 0, 0.4428]], "relaxed_in": "r²SCAN+rVV10", "starting_structure": "a calculated one from the Alexandria database"}, "values": {"static_permittivity": null, "electronic_permittivity": 15.2, "ionic_permittivity": null, "refractive_index": 3.9, "principal_refractive_indices": [3.331, 3.83, 4.466], "birefringence": 1.135, "reflectance_below_the_gap": 0.351, "electronic_polarisability_Å3_per_formula_unit": 20.7, "static_permittivity_tensor": null, "electronic_permittivity_tensor": [[19.9, 0, 0], [0, 14.7, 0], [0, 0, 11.1]], "born_charges_e": [{"site": "La", "mean": 3.91, "tensor": [[4.62, 0, 0], [0, 3.43, 0], [0, 0, 3.67]]}, {"site": "In", "mean": 2.9, "tensor": [[2.93, 0, 0], [0, 3.75, 0], [0, 0, 2.03]]}, {"site": "Se1", "mean": -4.02, "tensor": [[-4.52, 0, 0], [0, -4.45, 0], [0, 0, -3.08]]}, {"site": "Se2", "mean": -2.79, "tensor": [[-3.03, 0, 0], [0, -2.73, 0], [0, 0, -2.62]]}], "infrared_active_frequencies_cm-1": [-20, 87, 101, 110, 121, 129, 146, 151, 203], "permittivity_that_each_adds": null, "other_optical_frequencies_cm-1": [], "highest_polar_longitudinal_frequency_cm-1": 214}, "ground_state": {"method": "r²SCAN+rVV10", "program": "dft", "energy_above_hull_meV_per_atom": 22, "magnetic_order": "none"}, "notes_on_the_results": {"notes": ["The least direct gap is only 0.60 eV in r²SCAN+rVV10, whose gaps are usually too narrow, so the electronic permittivity and the figures that grow with it may be too large. In our tests r²SCAN's ε∞ was 7% above measurement in GaAs, but 29% in Cu₂O, whose band edge has d states.", "The static permittivity is too unsure to count as a result. A vibration at Γ is imaginary, at 20i cm⁻¹, so in r²SCAN+rVV10 the crystal would distort, unless zero-point motion or heat holds it. The ions' response holds only at a minimum. Moving the atoms along the vibration at 20i cm⁻¹ would lower the space group to Pm. From the electrons and the real vibrations alone, the static permittivity would be 44.8 along a, 27.8 along b and 20.5 along c, with a mean of 31.1. That leaves out a polar vibration that came out imaginary or at zero, so a real crystal's value may be far higher for a field along that vibration's dipole.", "The lowest optical vibration's kinetic energy is 71% In, 18% La and 10% Se, and the highest one's 55% Se and 43% In.", "With so narrow a gap the electronic permittivity can be far off.", "The remaining notes are on the crystal's structure and ground state.", "In r²SCAN+rVV10, a gap as narrow as this crystal's is often half the real one, or less."]}, "run_times": {"this_property": ["r²SCAN+rVV10 finite-difference Γ-point phonons with their ground state, 2 runs (4 atoms): 78 s (420 k-points) and 2.9 min (1,440 k-points) on 16 vCPUs (Intel Xeon).", "r²SCAN DFPT permittivity and Born charges with their ground state (4 atoms, 420 k-points, further k-points of its own for the field's response): 45 s on 16 vCPUs (AMD EPYC).", "Together these used 79 vCPU-minutes."]}}